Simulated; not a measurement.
{"formula": "KRu2O8", "space_group": "C2/m", "property": "electric field gradients and quadrupole couplings", "method": {"name": "r²SCAN", "program": "dft", "known_error": "In our tests on 74 crystals, none a known magnet or with a U, 83 quadrupole couplings lay typically 10% from the measured ones, but small ones can be far off, and in four salts with nearly degenerate d orbitals Fe's Mössbauer splittings were mostly 1.6 to 3 times too large."}, "notes": ["The gradients are for atoms at rest. Vzz is the tensor's principal value of largest size. A coupling is the size of eQVzz/h, for the isotope's tabulated quadrupole moment Q (Stone, IAEA, INDC(NDS)-0833, 2021). A site's number counts its element's sites in the structure's order.", "The gradients are those of the magnetic state, whose order, uneven filling of the orbitals or slight distortion can give a site a gradient or an asymmetry that the structure's symmetry forbids. Where it makes a site's atoms differ, the largest is given. An NQR line leaves out the hyperfine field of that order, which would split it.", "The remaining notes are on the crystal's structure and ground state.", "Without a U, r²SCAN can turn an insulating oxide or halide with moments into a metal.", "r²SCAN can give a metal moments that are too large, or that the real one lacks, and can choose the wrong order."], "caution": "Some of these results are doubtful; see the notes after them.", "structure": {"cell": {"a": 10.837, "b": 5.48, "c": 6.82, "beta": 112.43}, "sites": [["K", "2a", 0, 0, 0], ["Ru", "4i", 0.2108, 0, 0.6973], ["O", "4i", 0.1602, 0, 0.4269], ["O", "4i", 0.3804, 0, 0.812], ["O", "8j", 0.1485, 0.2484, 0.7774]], "relaxed_in": "r²SCAN", "starting_structure": "a calculated one from the Alexandria database"}, "values": {"sites": {"K": {"Vzz_1e21_V_per_m2": 1.62, "asymmetry": 0.41, "Vzz_axis": "along a", "isotope": "39K", "quadrupole_coupling_size_MHz": 2.36, "highest_NQR_line_MHz": 1.21}, "Ru": {"Vzz_1e21_V_per_m2": -2.7, "asymmetry": 0.27, "isotope": "101Ru", "quadrupole_coupling_size_MHz": 30.0, "highest_NQR_line_MHz": 8.87}, "O1": {"Vzz_1e21_V_per_m2": 6.79, "asymmetry": 0.09, "isotope": "17O", "quadrupole_coupling_size_MHz": 4.21, "highest_NQR_line_MHz": 1.26}, "O2": {"Vzz_1e21_V_per_m2": 6.38, "asymmetry": 0.11, "isotope": "17O", "quadrupole_coupling_size_MHz": 3.95, "highest_NQR_line_MHz": 1.18}, "O3": {"Vzz_1e21_V_per_m2": 6.31, "asymmetry": 0.12, "isotope": "17O", "quadrupole_coupling_size_MHz": 3.91, "highest_NQR_line_MHz": 1.17}}}, "ground_state": {"method": "r²SCAN", "program": "dft", "energy_above_hull_meV_per_atom": 57, "magnetic_order": "ferromagnetic"}, "notes_on_the_results": {"notes": ["At Ru, O1, O2 and O3, a coarser mesh of k-points may change the gradient by up to a quarter, or by 0.04 × 10²¹ V/m² where it is small.", "The remaining notes are on the crystal's structure and ground state.", "The ground state's Fermi level lies about 0.2 eV above a gap of about 2.5 eV, with 1 electron between them for every 11 atoms."]}, "run_times": {"this_property": ["r²SCAN single point with electric field gradients, 2 runs (11 atoms, spin-polarised): 39 s (480 k-points) and 92 s (1,056 k-points) on 16 vCPUs (Intel Xeon)."]}}